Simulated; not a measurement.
{"formula": "BaAgRhCl6", "space_group": "P312", "property": "effective masses", "method": {"name": "r²SCAN+rVV10 without spin–orbit coupling or phonons, as the bare bands' conductivity masses, averaged over each edge's carriers at 300 K", "program": "The DFT code and BoltzTraP2 26.3.1"}, "notes": ["A carrier's mass is the harmonic mean over directions.", "The distance to the next band is the least at one k-point, among the states within 0.1 eV of the edge.", "Coordinates of k are in the reciprocal axes of the conventional cell.", "The remaining notes are on the crystal's structure and ground state.", "r²SCAN+rVV10 puts Cu's and Ag's filled d levels too high, so such a compound's gap is typically 1 to 2 eV too narrow, and can close."], "caution": "Some of these results are doubtful; see the notes after them.", "structure": {"cell": {"a": 6.715, "c": 6.28}, "sites": [["Ag", "1a", 0, 0, 0], ["Ba", "1d", "1/3", "2/3", 0.5], ["Rh", "1e", "2/3", "1/3", 0], ["Cl", "6l", 0.3745, 0.0559, 0.7833]], "relaxed_in": "r²SCAN+rVV10", "starting_structure": "a calculated one from the Alexandria database"}, "values": {"electron_mass_mₑ": 3.3, "electron_masses_by_direction_mₑ": {"in the ab plane": 3.4, "along c": 3.3}, "electron_density_of_states_mass_mₑ": 4.5, "effective_density_of_conduction_states_at_300_K_per_cm3": 2.4e+20, "conduction_bottom_at": "near k = (0.33, 0.33, 0.19)", "distance_to_the_next_conduction_band_eV": 0.12, "hole_mass_mₑ": 5.9, "hole_masses_by_direction_mₑ": {"in the ab plane": 6.2, "along c": 5.3}, "hole_density_of_states_mass_mₑ": 7.1, "effective_density_of_valence_states_at_300_K_per_cm3": 4.8e+20, "valence_top_at": "near k = (0.67, −0.33, 0.1)", "distance_to_the_next_valence_band_eV": 0.01}, "ground_state": {"method": "r²SCAN+rVV10", "program": "dft", "energy_above_hull_meV_per_atom": 92, "magnetic_order": "none"}, "notes_on_the_results": {"notes": ["The gap of these bands, 1.61 eV, is well under HSE06's with spin–orbit coupling, 2.82, but HSE06 can overstate the gaps of such compounds, so either may be the nearer."], "on_the_method": {"known_error": "We have no test on bands as narrow as its electrons' and holes', whose masses depend strongly on the functional, and whose real carriers often hop as small polarons."}}, "run_times": {"this_property": ["r²SCAN+rVV10 single point with band energies, 3 runs (9 atoms, 4×4×4 k-mesh): from 9 s (bands at 1 k-point) to 16 s (bands at 37 k-points) on 4 vCPUs (Intel Xeon), summing to 35 s.", "r²SCAN+rVV10 single point with band energies, 3 runs (9 atoms, 4×4×4 k-mesh): from 14 s to 20 s (both of those: bands at 320 k-points) on 16 vCPUs, summing to 52 s.", "BoltzTraP2, band interpolation and Boltzmann transport (9 atoms, 4 bands, 194 irreducible k-points): 6 s on 4 vCPUs (AMD EPYC).", "Together these used 17 vCPU-minutes."]}}